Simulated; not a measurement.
{"formula": "Sc6MgRu5", "space_group": "Immm", "property": "electric field gradients and quadrupole couplings", "method": {"name": "r²SCAN", "program": "dft", "known_error": "In our tests on 74 crystals, 83 quadrupole couplings of various elements lay typically 10% from the measured ones, and within 25% four times in five, though small ones can be far off."}, "notes": ["The gradients are for atoms at rest. Vzz is the tensor's principal value of largest size. A coupling is the size of eQVzz/h, for the isotope's tabulated quadrupole moment Q (Stone, IAEA, INDC(NDS)-0833, 2021). A site's number counts its element's sites in the structure's order."], "caution": "Some of these results are doubtful; see the notes after them.", "values": {"sites": {"Sc1": {"Vzz_1e21_V_per_m2": 1.62, "asymmetry": 0.88, "Vzz_axis": "along a", "isotope": "45Sc", "quadrupole_coupling_size_MHz": 8.62, "highest_NQR_line_MHz": 1.69}, "Sc2": {"Vzz_1e21_V_per_m2": 1.34, "asymmetry": 0.31, "Vzz_axis": "along its bonds to Mg and Ru", "isotope": "45Sc", "quadrupole_coupling_size_MHz": 7.12, "highest_NQR_line_MHz": 1.51}, "Mg": {"Vzz_1e21_V_per_m2": 0.81, "asymmetry": 0.36, "isotope": "25Mg", "quadrupole_coupling_size_MHz": 3.88, "highest_NQR_line_MHz": 1.14}, "Ru1": {"Vzz_1e21_V_per_m2": 6.43, "asymmetry": 0.46, "isotope": "101Ru", "quadrupole_coupling_size_MHz": 71.5, "highest_NQR_line_MHz": 20.7}, "Ru2": {"Vzz_1e21_V_per_m2": 3.72, "asymmetry": 0.03, "isotope": "101Ru", "quadrupole_coupling_size_MHz": 41.3, "highest_NQR_line_MHz": 12.4}, "Ru3": {"Vzz_1e21_V_per_m2": 1.86, "asymmetry": 0.52, "isotope": "101Ru", "quadrupole_coupling_size_MHz": 20.7, "highest_NQR_line_MHz": 5.91}}}, "structure": {"cell": {"a": 4.6, "b": 6.529, "c": 13.612}, "sites": [["Sc", "4g", 0, 0.2708, 0], ["Sc", "8l", 0, 0.2389, 0.3257], ["Mg", "2b", 0, 0.5, 0.5], ["Ru", "2c", 0.5, 0.5, 0], ["Ru", "4i", 0, 0, 0.1605], ["Ru", "4j", 0.5, 0, 0.3325]], "relaxed_in": "r²SCAN", "starting_structure": "a calculated one from the Alexandria database"}, "ground_state": {"method": "r²SCAN", "program": "dft", "energy_above_hull_meV_per_atom": 11, "magnetic_order": "none"}, "notes_on_the_results": {"notes": ["At Mg, Ru1, Ru2 and Ru3, a coarser mesh of k-points may change the gradient by up to a quarter, or by 0.04 × 10²¹ V/m² where it is small.", "Where the asymmetry is near 1, Vzz's sign and axis say little."]}, "run_times": {"this_property": ["r²SCAN single point with electric field gradients, 2 runs (12 atoms): 11 s (480 k-points) and 16 s (960 k-points) on 16 vCPUs (AMD EPYC)."]}}